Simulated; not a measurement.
{"formula": "La2BiO5", "space_group": "C2", "property": "large polarons", "method": {"name": "r²SCAN, by Fröhlich's model and Feynman's solution of it, from the band masses, the Born charges and the vibrations at Γ", "program": "dft", "known_error": "In our tests on six simple semiconductors and halides, the electrons' coupling lay within 20% of the value that follows from measurements in five (listed by Devreese, arXiv:cond-mat/0004497) and was half of it in CuCl (whose measured phonon we took from memory), and holes, edges of d or f bands and compounds of Pb, Bi or Po weren't tested."}, "notes": ["Spin–orbit coupling is left out. Where an edge is made of the levels of Bi, other than s levels, it can change that carrier's mass severalfold, and the other values change with the mass.", "Masses are in electron masses, at the polar phonons' energy from each band edge, and α is the Fröhlich coupling. The model leaves out short-range forces, which can trap a carrier whatever its α.", "Here k is in the reciprocal vectors of the cell that is given.", "The remaining notes are on the crystal's structure and ground state.", "The gap in r²SCAN is typically 20 to 30% too narrow, by our tests."], "caution": "Some of these results are doubtful; see the notes after them.", "structure": {"cell": {"a": 5.684, "b": 17.007, "c": 5.613, "beta": 93.78}, "sites": [["La", "2a", 0, 0, 0], ["La", "2a", 0, 0.3247, 0], ["La", "2a", 0, 0.6618, 0], ["La", "2b", 0, 0.1633, 0.5], ["Bi", "2b", 0, 0.5115, 0.5], ["Bi", "2b", 0, 0.8074, 0.5], ["O", "4c", 0.1604, 0.4259, 0.7336], ["O", "4c", 0.2351, 0.7451, 0.2615], ["O", "4c", 0.2383, 0.585, 0.7373], ["O", "4c", 0.248, 0.5518, 0.2616], ["O", "4c", 0.2495, 0.2531, 0.2448]], "relaxed_in": "r²SCAN", "starting_structure": "a calculated one from the Materials Project"}, "values": {"electron_frohlich_coupling": 2.72, "electron_polaron_binding_meV": 156, "electron_polaron_mass_m_e": 2.1, "hole_frohlich_coupling": 6.05, "hole_polaron_binding_meV": null, "hole_polaron_mass_m_e": null, "mean_longitudinal_polar_phonon_meV": 55}, "ground_state": {"method": "r²SCAN", "program": "dft", "energy_above_hull_meV_per_atom": 109, "magnetic_order": "none"}, "notes_on_the_results": {"notes": ["ε∞ is 4.77 and ε₀ is 20.8, and 1/ε∞ − 1/ε₀, as a mean over directions, is 0.160. The longitudinal polar modes that screen most lie between 27 and 72 meV.", "Electrons, at the zone-boundary point k = (0, 1, 0): the conductivity mass is 1.1, and α uses ⟨√m⟩² = 1.1. Summed over the polar modes, α is 2.72, and with a mean phonon of 55 meV the length √(ħ/2mω) is 7.8 Å. The polaron is bound by 156 meV, and its mass is 2.1. With the band's anisotropy, the coupling adds to the polaron's mass, to first order, as α = 3.11 would in a round band. By direction and band, the masses run from about 0.58 to 1.8 or more, so one mass stands for them only roughly.", "Holes, at a point near k = (0.52, 0, 0.42): the conductivity mass is 5.1, and α uses ⟨√m⟩² = 5.6. Summed over the polar modes, α is 6.05, and with a mean phonon of 55 meV the length √(ħ/2mω) is 3.5 Å. The polaron is bound by 370 meV, and its mass is 49. With the band's anisotropy, the coupling adds to the polaron's mass, to first order, as α = 7.10 would in a round band. By direction and band, the masses run from about 3.0 to 17 or more, so one mass stands for them only roughly. The polaron's binding and mass count as no value, since so strongly coupled a carrier may well trap itself and hop, which a large polaron's model doesn't describe.", "Each band within 0.12 eV of an edge is calculated out to 0.4 Å⁻¹ from it, and interpolated smoothly between the calculated directions. The conductivity mass is from the carriers' mean squared speed in those bands, by Boltzmann's weights. Their kT is set to two fifths of the phonons' energy, so that a parabolic band's current would be carried at that energy.", "For the coupling and the range of masses, a band is taken as a parabola in each direction, which understates α and the polaron's mass where it flattens further out. Where it doesn't reach the phonons' energy, the parabola is fitted where it comes nearest to that, and is rough. In the coupling, a split-off band counts by its Boltzmann factor at 300 K, or is left out if it's over 0.04 eV away and flat in some direction. A polaron's mass is the conductivity mass times the factor that Feynman's whole solution gives for the ellipsoid that best fits its band.", "With so narrow a calculated gap, ε∞ and a light band's mass can be far off, and the polarons' values with them.", "The remaining notes are on the crystal's structure and ground state.", "The crystal's relaxation began in space group P1 with 16 atoms in the primitive cell, and ended within 0.03 Å of the higher symmetry of space group C2."]}, "run_times": {"this_property": ["r²SCAN DFPT Γ-point phonons, permittivity and Born charges with their ground state (16 atoms, 60 k-points, further k-points of its own for the field's response): 3.0 min on 16 vCPUs (Intel Xeon).", "r²SCAN single point with band energies, 2 runs (16 atoms, 36 k-points): 31 s (bands at 189 k-points) and 51 s (bands at 393 k-points) on 16 vCPUs (Intel Xeon).", "r²SCAN single point with band energies (16 atoms, 36 k-points, bands at 1 k-point): 24 s on 4 vCPUs (Intel Xeon).", "Together these used 71 vCPU-minutes."]}}